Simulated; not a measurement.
{"formula": "CoNiZnGe", "space_group": "F-43m", "property": "magnetic moments under pressure", "method": {"name": "r²SCAN, from cells of slightly less and more volume with the shape and atoms relaxed, at 0 K", "program": "dft", "known_error": "In our tests of r²SCAN on three strongly magnetic metals, the net moment's fall with pressure was within 12% of the measured one in two of them, but three times too small in YFe₂, and in 29 crystals whose d ln m/d ln V was 1 or more, another meta-GGA found no magnetic order in half, and typically differed by a factor of two in the rest."}, "notes": ["The remaining notes are on the crystal's structure and ground state.", "r²SCAN puts the magnetic metals Cr, Fe and Co too low in energy beside many of their compounds, so one that has been made can seem unstable, most of all where that element is among its competing phases.", "r²SCAN can give a metal moments that are too large, or that the real one lacks, and can choose the wrong order."], "values": {"log_moment_slope_with_log_volume": 1.09, "hydrostatic_bulk_modulus_GPa": 169}, "structure": {"cell": {"a": 5.742}, "sites": [["Co", "4a", 0, 0, 0], ["Ni", "4b", 0.5, 0.5, 0.5], ["Zn", "4c", 0.25, 0.25, 0.25], ["Ge", "4d", 0.75, 0.75, 0.75]], "relaxed_in": "r²SCAN", "starting_structure": "a calculated one from the Alexandria database"}, "ground_state": {"method": "r²SCAN", "program": "dft", "energy_above_hull_meV_per_atom": 51, "magnetic_order": "ferromagnetic"}, "notes_on_the_results": {"notes": ["With 2% less and more volume (steps of 0.02 in ln V), and the shape and atoms relaxed, in the same magnetic order, the pressure changes by +3.55 and −3.20 GPa, which is a bulk modulus of 169 GPa.", "The integral of the spin density's size, which is 0.43 μB per atom, changes by −2.19% when squeezed and by +2.18% when stretched, so d ln m/d ln V is 1.09. The net moment changes by −0.023 and +0.024 μB per formula unit.", "The remaining notes are on the crystal's structure and ground state.", "The crystal's relaxation began in space group I-4m2 with 4 atoms in the primitive cell, and ended within 0.03 Å of the higher symmetry of space group F-43m."]}, "run_times": {"this_property": ["r²SCAN relaxation in a fixed cell, 3 runs (4 atoms, 16×16×16 k-mesh, spin-polarised, 1 step): 7 to 14 s each on 16 vCPUs (Intel Xeon), summing to 28 s."]}}